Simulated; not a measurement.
{"formula": "Tb7PtI12", "space_group": "R-3", "property": "magnetic ground state among collinear orders", "method": {"name": "r²SCAN+rVV10", "program": "our DFT code", "known_error": "On insulators without a U in our tests, it told rightly whether a magnet has a net moment or is an antiferromagnet in 124 of 135, missed measured ordered moments by 0.4 μB on average, and gave an order to 9 of 22 that really have none. Its competing phases and elements may have used one too. Put on one zero, their energies agreed within 0.13 meV per atom in nine of ten, but about one magnetic run in fifty ended in another state."}, "notes": ["The moments are spins alone, and a site's is that within a sphere whose radius is about 0.4 of its atom's shortest bond.", "A label such as Tb1 counts that element's sites, in the structure's order.", "The values with spin–orbit coupling rest on a further run, with no atom moved and the spins started along c. All the others leave it out. That run, and the one without it on the same k-points, are VASP's in r²SCAN, since our DFT code can't add it with our PAW files that hold 4f electrons in the core. VASP's hold them there too.", "Tb is calculated as trivalent, with its 4f electrons held in the core, so their moment and levels are left out. Its PAW file is pslibrary's, regenerated with an added f projector that was set by agreement with VASP.", "The ground state's values with spin–orbit coupling are our DFT code's without it, plus the changes that VASP finds in r²SCAN, since our DFT code can't add it with our PAW files that hold 4f electrons in the core."], "caution": "Some of these results are doubtful; see the notes after them.", "structure": {"cell": {"a": 15.505, "c": 10.515}, "sites": [["Tb", "3a", 0, 0, 0], ["Tb", "18f", 0.0448, 0.1601, 0.3507], ["Pt", "3b", 0, 0, 0.5], ["I", "18f", 0.0187, 0.5869, 0.162], ["I", "18f", 0.0525, 0.1866, 0.8417]], "relaxed_in": "r²SCAN+rVV10", "starting_structure": "a calculated one from the Materials Project"}, "values": {"magnetic_order_without_4f_moments": "antiferromagnetic", "kind_of_order_is_decided_in_this_method": true, "net_moment_without_4f_moments_μB_per_formula_unit": 0.0, "site_moments_without_4f_moments_μB": {"Tb1": [0.26, -0.26]}, "with_spin_orbit": {"sizes_of_spin_moments_without_4f_moments_μB": {"Tb": {"from": 0.02, "to": 0.25}}}, "without_it_on_the_same_k_points": {"sizes_of_spin_moments_without_4f_moments_μB": {"Tb": {"from": 0.02, "to": 0.26}}}, "list_of_orders": [{"order": "the ground state's order (spins opposed in 2/3 of the Tb1–Tb1 pairs at 9.61 Å)", "energy_meV_per_magnetic_atom": -1.5}, {"order": "spins opposed in 1/3 of the Tb1–Tb1 pairs at 9.61 Å", "energy_meV_per_magnetic_atom": -0.5}, {"order": "parallel spins", "energy_meV_per_magnetic_atom": 0}, {"order": "spins opposed in all of the Tb1–Tb1 pairs at 9.61 Å", "energy_meV_per_magnetic_atom": 0.0}]}, "ground_state": {"method": "r²SCAN+rVV10", "program": "our DFT code", "energy_above_hull_meV_per_atom": 6}, "notes_on_the_results": {"notes": ["By their coarse meshes of k-points, the list's energies can be several meV off.", "Its only moments lie outside the 4f shells of Tb. The real crystal's order would be set by the 4f moments, which are left out.", "Spins are opposed in 2/3 of the Tb1–Tb1 pairs at 9.61 Å and in none at 10.52 Å. The spins form alternating (110) layers, 7.8 Å apart. With its spins parallel, the net moment is 1.00 μB per formula unit, which counts the spin outside the spheres too. The spins lie 9.6 Å or more apart and hardly couple, so they would be paramagnetic at all but the lowest temperatures.", "This is the lowest state found from five collinear starts. The list's distances and energies, per magnetic atom, are from rougher runs with fewer k-points, on the structure relaxed from parallel spins. With the full k-points, and relaxed only where that promised a gain, this state lies 1.6 meV per magnetic atom below parallel spins. Relaxing this order promised next to no gain, so its structure is the one to which the parallel start relaxed. The list leaves out the state without moments, which lies at +72. The atoms that count as magnetic here are 1/7 of the Tb.", "The ground state's band edges weren't searched for again with spin–orbit coupling, so its gap with that may be too wide.", "In r²SCAN+rVV10, a gap as narrow as this crystal's is often half the real one, or less."]}}